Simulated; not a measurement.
{"formula": "MgV2O4", "space_group": "I4_1/a", "property": "relaxed structure and formation energy", "method": {"name": "r²SCAN+U (U = 1 eV on V)", "program": "dft", "known_error": "On oxides and halides with a U in our tests, it missed measured formation enthalpies by 0.03 eV per atom and volumes by 1% on average. Its competing phases and elements may have used one too. Put on one zero, their energies agreed within 0.13 meV per atom in nine of ten, but about one magnetic run in fifty ended in another state."}, "notes": ["A learned potential took the relaxation's first steps, and DFT finished it. No distortion of lower symmetry was looked for, except any that an order of spins or orbitals brings, so the crystal may be unstable against one.", "The hull is built from a list of measured and predicted phases of these elements, in the same method. Most of those were relaxed by a learned potential and then loosely by DFT, which in a few left the potential's cell as it was.", "The energies of the metals with a U, and of O₂, F₂ and Cl₂, each have a shift that is fitted to measured formation enthalpies.", "The formation energy is relative to hcp Mg, V's fitted energy and O₂'s fitted energy.", "Its gap is called direct or indirect in the zone of the magnetic cell, which is twice as large as the crystal's primitive cell and folds its bands.", "In our tests on oxides, the gap in r²SCAN with a U missed measured ones by 0.5 eV on average, and was about as often too wide as too narrow.", "r²SCAN+U can choose the wrong magnetic order, or give one to a crystal that really has none.", "With a U, an order of the d orbitals can distort a crystal far more than it really does."], "caution": "Some of these results are doubtful; see the notes after them.", "structure": {"origin_choice": 2, "cell": {"a": 5.991, "c": 8.342}, "sites": [["Mg", "4a", 0, 0.25, 0.125], ["V", "8d", 0, 0, 0.5], ["O", "16f", 0.0083, 0.0189, 0.7396]], "relaxed_in": "r²SCAN+U (U = 1 eV on V)", "before_relaxation": {"source": "a measured one from the Crystallography Open Database", "space_group": "Fd-3m", "origin_choice": 2, "cell": {"a": 8.42}, "sites": [["Mg", "8a", 0.125, 0.125, 0.125], ["V", "16d", 0.5, 0.5, 0.5], ["O", "32e", 0.259, 0.259, 0.259]]}}, "values": {"formation_energy_eV_per_atom": -2.7, "energy_above_hull_meV_per_atom": 0, "band_gap_eV": 1.42, "gap_is_direct": false, "least_direct_gap_eV": 1.56, "density_g_per_cm3": 4.22, "volume_Å3_per_atom": 10.69, "magnetic_order": "antiferromagnetic", "kind_of_order_is_decided_in_this_method": true, "net_moment_μB_per_formula_unit": 0.0, "dimensions_of_bonding": 3, "is_polar": false, "nearest_neighbours_Å": {"Mg–O": 1.97, "V–O": 2.0}, "neighbours": {"Mg": "4 O at 1.97 Å [MgO₄ tetrahedron]", "V": "6 O (2 at 2.00, 2 at 2.01 and 2 at 2.08 Å) [VO₆ octahedron, angles 84 to 96°]", "O": "1 Mg at 1.97 Å and 3 V (1 at 2.00, 1 at 2.01 and 1 at 2.08 Å)"}, "shortest_distances_of_other_pairs_Å": {"V–V": 2.97, "Mg–V": 3.47, "Mg–Mg": 3.65}, "lowest_mixture_of_other_formulas": [{"formula": "V2O3", "space_group": "C2/c", "share_of_atoms": 0.714, "formation_energy_eV_per_atom": -2.517, "structure_is_from": "the Materials Project"}, {"formula": "MgO", "space_group": "Fm-3m", "share_of_atoms": 0.286, "formation_energy_eV_per_atom": -3.047, "structure_is_from": "the Materials Project"}], "energy_above_that_mixture_meV_per_atom": -32}, "measured": ["Measured at an unlisted temperature, in space group Fd-3m: a = 8.420 Å (Reuter et al., Zeitschrift für anorganische und allgemeine Chemie, 1983; COD 9012338). The relaxed volume is 0.3% larger. The relaxed crystal is less symmetric than the measured one: its cell's shape differs by strains of up to 1.0%, and its atoms are displaced by up to 0.05 Å.", "The measured magnetic order is antiferromagnetic, k = (0, 0, 1), by neutron diffraction, on a single crystal, at low temperature (Wheeler et al., arXiv:1009.0429, 2010).", "The measured ordered moment of its V atoms is 0.47 μB, the component along c, at a low temperature, by neutron diffraction, on a single crystal (Wheeler et al., arXiv:1009.0429, 2010).", "The measured Néel temperature is 42 K, by neutron diffraction, on a single crystal (Wheeler et al., arXiv:1009.0429, 2010).", "A real order can be non-collinear, or repeat over a longer distance than any of the few arrangements that are calculated.", "An ordered moment that is measured by neutrons includes the orbital part, and in an antiferromagnet is lowered by zero-point fluctuations of the spins, while a calculated one is the spin within a sphere.", "Measured on MgV2O4 (magnesiocoulsonite, spinel, Fd-3m): density 4.31 g/cm³ (natural mineral).", "Measured on MgV2O4 (magnesiocoulsonite, Fd-3m): density 4.31 g/cm³.", "Measured on MgV2O4 (Fd-3m): volume 10.66 Å³/atom (diffraction)."], "notes_on_the_results": {"notes": ["The crystal's relaxation began in space group Fd-3m with 14 atoms in the primitive cell, and didn't keep that symmetry.", "Through its 4 O, Mg shares corners with 12 V. Through its 6 O, V shares edges with 6 V, and corners with 6 Mg.", "Another structure of this formula, one from the Materials Project in space group P1, lies 15 meV per atom above the crystal.", "Occupations of the d shells' natural orbitals, out of 1 for each spin, with U = 1 eV on V: V, majority 0.99, 0.96, 0.28, 0.23, 0.15 and minority 0.23, 0.21, 0.11, 0.08, 0.07.", "The electrons with a U may settle in several states, and this is the lowest that a search found in this cell. The orbitals with a U have less symmetry than the starting structure, and the atoms were free to follow."]}, "run_times": {"relaxation_and_ground_state": ["r²SCAN+U single point (14 atoms, 4×4×4 k-mesh, spin-polarised): 11 s on 4 vCPUs (AMD EPYC).", "r²SCAN+U search for the lowest filling of the orbitals, 3 runs (spin-polarised, light settings): from 22 s (28 atoms, 8 k-points) to 4.5 min (14 atoms, 16 k-points) on 4 vCPUs (AMD EPYC), summing to 6.6 min.", "r²SCAN+U single point, 14 runs: from 6 s (14 atoms, 4×4×4 k-mesh, light settings) to 37 s (14 atoms, 4×4×4 k-mesh, spin-polarised) on 4 vCPUs (AMD EPYC), summing to 4.5 min.", "r²SCAN+U single point, 2 runs (28 atoms, 32 k-points, spin-polarised, light settings): 10 s each on 16 vCPUs (AMD EPYC).", "r²SCAN+U relaxation (14 atoms, 4×4×4 k-mesh, spin-polarised, 7 steps): 19 s on 4 vCPUs (AMD EPYC).", "r²SCAN+U relaxation, 5 runs (spin-polarised): from 8 s (14 atoms, 288 k-points, 2 steps) to 26 s (28 atoms, 36 k-points, 8 steps) on 16 vCPUs, summing to 83 s.", "r²SCAN+U single point with band energies, 2 runs (28 atoms, 144 k-points, spin-polarised): 22 s (bands at 53 k-points) and 26 s (bands at 25 k-points) on 16 vCPUs (AMD EPYC).", "Together these used 87 vCPU-minutes."]}}